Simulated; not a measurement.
{"reaction": "SnCl2(OH)2 → SnCl(OH)2 + Cl", "what": "Loss of Cl from dichlorodihydroxotin as a radical, in the gas", "ligands": {"OH": "hydroxo"}, "about": "Each species is calculated as one uncharged molecule in vacuum, in its lowest form found, whatever its form in a real solid, liquid or vapour. Molecules are chosen to fill series, and some have never been made.", "series": ["Loss of Cl from MCl2(OH)2 as a radical, in the gas", "Loss of X from Sn(OH)2X2 as a radical, in the gas", "Loss of Cl from SnCl2Z2 as a radical, in the gas", "Loss of Cl from SnClₙ(OH)₄₋ₙ as a radical, in the gas"], "method": {"program": "The DFT code, in Gaussian basis sets, with all electrons and scalar relativity (X2C).", "structures": "Shapes, conformers and spins were searched with the learned potential OrbMol-v2. The lowest few of each spin were then relaxed in PBE0-D3(BJ), which also gave the harmonic vibrations. That used x2c-TZVPPall on C and H, and the energies' basis on other atoms.", "energies": "Single points on those structures, each with a search for lower electronic states, in x2c-TZVPPall (quadruple zeta from K on) with added diffuse functions, and with no counterpoise correction. Open shells are unrestricted, and so is a singlet where that lowers it. Each species has the spin that is lowest in ωB97M-V, which is the main method. ωB97M(2) is a double hybrid.", "CCSD(T)": "On restricted Hartree–Fock orbitals, in x2c-TZVPPall, plus MP2's change on going to x2c-QZVPPall with added diffuse functions. Hf to Hg instead have cc-pwCVTZ-PP and cc-pwCVQZ-PP, with core potentials. The valence is correlated, with any shells just under it, and the rest is frozen. It isn't extrapolated to a complete basis.", "thermal_terms": "An ideal gas at 1 bar, of rigid rotors with PBE0-D3(BJ)'s unscaled harmonic vibrations. The entropy of modes under about 100 cm⁻¹ is damped by Grimme's formula. Only one conformer counts, so entropies and free energies of floppy molecules are rough. All the methods share these terms, and the spin–orbit shift.", "charges_and_bond_orders": "Intrinsic charges and spin populations come from the DFT code's own form of intrinsic atomic orbitals, and bond orders are Wiberg–Mayer indices in similar orbitals.", "spin_orbit_coupling": "Its shift is that of self-consistent two-component PBE0, in a triple-zeta basis with spin–orbit core potentials on heavy atoms. A light degenerate radical has its first-order lowering instead, and a free F, Cl or Br atom has its hydride's shift plus that lowering (an atom's from the DFT code's built-in PBE atom)."}, "check_against_measurements": "On 36 measured main-group bond enthalpies (nearly all to H, halogens or alkyls, and none of them to Ga or In), ωB97M-V is off by a mean of 10 kJ/mol (3.1%), and passes the marks that were set beforehand. Its changes between like molecules are 18% off, and 40 of the 40 clear ones have the right sign. The other methods' mean errors are PBE0-D3(BJ) 4.7% on 39, r²SCAN-D4 5.4% on 39, ωB97M(2) 3.3%, CCSD(T) 3.3% on 38. Cases that the two ωB97M functionals were probably fitted to don't count for those.", "check_of_the_search": "Of 139 random reactions that were searched again, with 2.5 times the effort and other random starts, 0 of 263 species and 2 of 32 saddles came out over 4 kJ/mol lower. The largest fall in a barrier was 41 kJ/mol (13%). The reaction enthalpies moved by a mean of 0.1 kJ/mol (0.04%). That leaves out 1 whose repeat hadn't ended.", "products_less_reactants": {"enthalpy_at_298_K_kJ_per_mol": {"ωB97M-V": 358.9, "PBE0-D3(BJ)": 351.9, "r²SCAN-D4": 349.0, "ωB97M(2)": 361.0, "CCSD(T)": 357.3}, "agreement": "The 5 values agree on its sign. They span 12 kJ/mol, or 3% of ωB97M-V's.", "its_parts_kJ_per_mol": {"ωB97M-V electronic energy": 365.8, "spin–orbit shift": -3.8, "PBE0-D3(BJ) zero-point energy": -4.9, "heating to 298 K": 1.8}, "PBE0-D3(BJ)_entropy_at_298_K_J_per_mol_K": 132, "ωB97M-V_Gibbs_energy_at_1_bar_kJ_per_mol": {"298 K": 319, "500 K": 292, "700 K": 264}, "D3(BJ)_dispersion's_part_of_PBE0's_value_kJ_per_mol": 5.8}, "the_broken_bond_in_PBE0-D3(BJ)": {"ligand": "Cl", "distances_Å": {"Sn–Cl": 2.306}, "bond_order": 0.82, "relaxed_force_constant_N_per_m": 233, "ligand's_intrinsic_charge_e": -0.37, "ligand's_Bader_charge_e": -0.56, "electronic_energy_to_part_the_unrelaxed_fragments_kJ_per_mol": 367, "their_relaxation_afterwards_kJ_per_mol": {"the rest": -10, "the ligand": 0}}, "ceilings_on_the_rate": {"method": "A rough ceiling, as no path was searched: the equilibrium constant, times the rate at which the two products would rejoin if every collision of hard spheres 5 Å across did so, and at most kT/h. A barrier to rejoining, a change of spin or the need to line up makes the real rate lower, perhaps by powers of ten. It's the forward rate alone, in the high-pressure limit, so a small molecule at a reactor's pressure can be far slower, and a surface far faster. The rates aren't checked against measurements, and an error of 10 kJ/mol changes one 8-fold at 300 °C. The methods share their entropies, whose error can be tenfold too, and isn't in the spread.", "200 °C": {"log10_of_the_rate_per_s": {"ωB97M-V": -22.8, "PBE0-D3(BJ)": -22.0, "r²SCAN-D4": -21.7, "ωB97M(2)": -23.0, "CCSD(T)": -22.6}, "spread_across_methods_in_powers_of_ten": 1.3, "in_ωB97M-V": {"set_by": "the products' parting", "ΔH_kJ_per_mol": 359, "log10_of_the_prefactor_of_exp(−ΔH/RT)_per_s": 16.8}}, "300 °C": {"log10_of_the_rate_per_s": {"ωB97M-V": -15.9, "PBE0-D3(BJ)": -15.2, "r²SCAN-D4": -15.0, "ωB97M(2)": -16.1, "CCSD(T)": -15.7}, "spread_across_methods_in_powers_of_ten": 1.1, "in_ωB97M-V": {"set_by": "the products' parting", "ΔH_kJ_per_mol": 359, "log10_of_the_prefactor_of_exp(−ΔH/RT)_per_s": 16.8}}, "400 °C": {"log10_of_the_rate_per_s": {"ωB97M-V": -11.0, "PBE0-D3(BJ)": -10.5, "r²SCAN-D4": -10.3, "ωB97M(2)": -11.2, "CCSD(T)": -10.9}, "spread_across_methods_in_powers_of_ten": 0.9, "in_ωB97M-V": {"set_by": "the products' parting", "ΔH_kJ_per_mol": 359, "log10_of_the_prefactor_of_exp(−ΔH/RT)_per_s": 16.8}}}, "species": [{"species": "SnCl2(OH)2", "name": "dichlorodihydroxotin", "formula": "H2Cl2O2Sn", "spin": "singlet", "starts_relaxed": {"by the learned potential": 32, "by DFT, until clearly higher": 5}, "in_PBE0-D3(BJ)": {"bonds_to_the_centre": [{"ligand": "Cl", "count": 2, "distances_Å": {"Sn–Cl": 2.306}, "bond_order": 0.82, "relaxed_force_constant_N_per_m": 233, "ligand's_intrinsic_charge_e": -0.37}, {"ligand": "OH", "count": 2, "distances_Å": {"Sn–O": 1.932}, "bond_order": 0.78, "relaxed_force_constant_N_per_m": 365, "ligand's_intrinsic_charge_e": -0.44}], "angles_degrees": {"Cl–Sn–Cl": [109], "Cl–Sn–O": [109, 112], "O–Sn–O": [106]}, "centre's_charge_e": {"intrinsic": 1.61, "Bader": 2.28}, "dipole_moment_D": 0.63, "highest_filled_level_eV": -9.53, "orbital_gap_eV": 7.03, "zero_point_energy_kJ_per_mol": 75.4, "entropy_at_298_K_J_per_mol_K": 390, "strongest_harmonic_infrared_bands_[cm⁻¹,km/mol]": [[134, 74], [393, 87], [668, 95], [897, 102], [3893, 191]], "atoms_Å": "Sn 0.000 0.000 0.000; Cl -0.641 2.049 0.841; Cl 2.211 -0.367 0.526; O -1.147 -1.366 0.742; H -1.689 -1.037 1.464; O -0.216 -0.093 -1.919; H 0.553 0.220 -2.399"}}, {"species": "SnCl(OH)2", "name": "chlorodihydroxotin", "formula": "H2ClO2Sn", "spin": "doublet", "⟨S²⟩_in_ωB97M-V": 0.756, "starts_relaxed": {"by the learned potential": 32, "by DFT, until clearly higher": 4}, "in_PBE0-D3(BJ)": {"bonds_to_the_centre": [{"ligand": "Cl", "count": 1, "distances_Å": {"Sn–Cl": 2.362}, "bond_order": 0.83, "relaxed_force_constant_N_per_m": 185, "ligand's_intrinsic_charge_e": -0.39}, {"ligand": "OH", "count": 2, "distances_Å": {"Sn–O": 1.961}, "bond_order": 0.83, "relaxed_force_constant_N_per_m": 303, "ligand's_intrinsic_charge_e": -0.43}], "angles_degrees": {"Cl–Sn–O": [109], "O–Sn–O": [101]}, "centre's_charge_e": {"intrinsic": 1.26, "Bader": 1.74}, "centre's_intrinsic_spin_population": 0.57, "dipole_moment_D": 2.26, "highest_filled_level_eV": -7.2, "orbital_gap_eV": 2.85, "zero_point_energy_kJ_per_mol": 70.5, "entropy_at_298_K_J_per_mol_K": 358, "strongest_harmonic_infrared_bands_[cm⁻¹,km/mol]": [[234, 137], [341, 64], [608, 158], [857, 113], [3887, 190]], "atoms_Å": "Sn 0.000 0.000 0.000; Cl 1.466 1.842 -0.194; O 0.207 -0.797 1.780; H 0.158 -0.152 2.490; O 0.663 -1.462 -1.127; H 0.868 -1.185 -2.023"}}, {"species": "Cl", "name": "chlorine atom", "formula": "Cl", "smiles": "[Cl]", "spin": "doublet", "⟨S²⟩_in_ωB97M-V": 0.752}], "run_times": ["search over shapes, conformers and spins, with the learned potential OrbMol-v2, 2 runs (6 to 7 atoms): 35 to 41 s each on 4 vCPUs (AMD EPYC).", "PBE0-D3(BJ) relaxations and vibrations, in the DFT code, 3 runs (1 to 7 atoms): 5 to 425 s each on 4 vCPUs (AMD EPYC, Intel Xeon).", "single points in four functionals, with PBE0's charges and bond orders, in the DFT code, 3 runs (1 to 7 atoms): 7 to 90 s each on 4 vCPUs (AMD EPYC, Intel Xeon).", "PBE0 single points without and with spin–orbit coupling, in the DFT code, 3 runs (2 to 7 atoms): 3 to 40 s each on 4 vCPUs (AMD EPYC).", "CCSD(T) in a triple-zeta basis, and MP2 in a quadruple-zeta one, in the DFT code, 2 runs (6 to 7 atoms): 62 to 94 s each on 8 vCPUs (AMD EPYC).", "CCSD(T) in a triple-zeta basis, and MP2 in a quadruple-zeta one, in the DFT code (1 atoms): 4 s on 4 vCPUs (AMD EPYC).", "PBE0-D3(BJ) single points of the two unrelaxed fragments, in the DFT code (6 atoms): 7 s on 4 vCPUs (AMD EPYC)."]}